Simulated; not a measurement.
{"formula": "PrAgSn", "space_group": "P6_3mc", "property": "plasma frequency and Fermi velocity", "method": {"name": "r²SCAN", "program": "Our DFT code and BoltzTraP2 26.3.1", "known_error": "In our tests on 28 metals, its plasma frequencies missed the measured ones by 13% in the median and were mostly too high, most of all in the magnets Fe and FeSn, at 1.7 and 2.6 times the measured."}, "notes": ["BoltzTraP2 interpolated the bands from 280 irreducible k-points. The sums over the Fermi surface are at 300 K, without spin–orbit coupling. The plasma frequency is Drude's, unscreened. All electrons are taken to have one mean free path λ, which isn't calculated. Correlations that make electrons heavier are left out.", "The remaining notes are on the crystal's structure and ground state.", "Pr is calculated as trivalent, with its 4f electrons held in the core, so their moment and levels are left out. Its PAW file is pslibrary's, regenerated with an added f projector that was set by agreement with VASP.", "The ground state's values with spin–orbit coupling are our DFT code's without it, plus the changes that VASP finds in r²SCAN, since our DFT code can't add it with our PAW files that hold 4f electrons in the core."], "caution": "The crystal's structure or ground state is in some doubt; see the notes after the results.", "values": {"plasma_frequency_eV": 1.58, "rms_fermi_velocity_1e5_m_per_s": 4.29, "resistivity_times_mean_free_path_1e-16_ohm_m2": 103, "lowest_plasma_frequency_eV": 1.07, "highest_plasma_frequency_eV": 1.78, "resistivity_times_mean_free_path_along_best_axis_1e-16_ohm_m2": 85.8, "resistivity_times_mean_free_path_along_worst_axis_1e-16_ohm_m2": 168}, "structure": {"cell": {"a": 4.798, "c": 7.776}, "sites": [["Pr", "2a", 0, 0, 0], ["Ag", "2b", "1/3", "2/3", 0.199], ["Sn", "2b", "1/3", "2/3", 0.7795]], "relaxed_in": "r²SCAN", "starting_structure": "a calculated one from the Materials Project"}, "ground_state": {"method": "r²SCAN", "program": "our DFT code", "energy_above_hull_meV_per_atom": 0, "magnetic_order_without_4f_moments": "none"}, "notes_on_the_results": {"notes": ["The plasma frequency is 1.78 eV in the ab plane and 1.07 along c, with a root mean square of 1.58. On their own k-mesh, these sums have 0.13 states per eV and atom at the Fermi level.", "The resistivity times λ is 85.8 × 10⁻¹⁶ Ω m² in the ab plane and 168 along c, with a harmonic mean of 103.", "The remaining notes are on the crystal's structure and ground state.", "Learned potentials relaxed some other structures of this formula and put them higher, and DFT didn't calculate them, so one may still be lower."]}, "run_times": {"this_property": ["Our DFT code, r²SCAN single point with band energies, 2 runs (6 atoms, 320 k-points): 12 s (bands at 56 k-points) and 18 s (bands at 120 k-points) on 4 vCPUs (AMD EPYC).", "Our DFT code, r²SCAN single point with band energies, 3 runs (6 atoms, 320 k-points): from 9 s (bands at 320 k-points) to 12 s (bands at 280 k-points) on 16 vCPUs (AMD EPYC), summing to 31 s.", "BoltzTraP2, band interpolation and Boltzmann transport, 3 runs (6 atoms, 4 bands): from 3 s (120 irreducible k-points) to 4 s (280 irreducible k-points) on 4 vCPUs (AMD EPYC), summing to 11 s.", "Together these used 11 vCPU-minutes."]}}